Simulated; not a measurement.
{"fragment": "H", "formula": "H", "covered_by": "CH3O*, 12 in the cell, or 8.6 a nm²", "face": "Al₃Ta(110)", "about": "Part of a network of reactions for the thermal atomic layer deposition of Al3Ta on itself. The slab was cut from the crystal at rev-vdW-DF2's lattice (a = 3.846, c = 8.550 Å), and is 8.1 Å thick, with its lowest 57% of atoms held and Al outermost. In rev-vdW-DF2 it had the lowest surface energy of 23 endings of 9 low-index faces that aren't polar, each in its smallest cell, at chemical potentials midway between those of the film's equilibria with its two neighbouring solids. In rev-vdW-DF2's tests of this slab with Cl, CO and an adatom, a finer k-mesh than the energies' moved an energy of adsorption by up to 0.01 eV (0.7%), a wider cell (where the site was the same) by 0.01 eV (0.6%), and more held layers by 0.04 eV (2.3%), where the percentages are of those energies' mean size.", "method": "Plane-wave PAW DFT in our DFT code. rev-vdW-DF2 made the structures and vibrations, from starts that learned potentials proposed, and r²SCAN+rVV10, optB88-vdW and RPBE are single points on those structures. optB88-vdW is close kin to rev-vdW-DF2, so their agreement shows little. RPBE has no dispersion, so it binds large fragments too weakly, to the slab and to each other. A star marks what is adsorbed. Energies are electronic, with no zero-point energy unless they say so. PET-MAD ran with D3 dispersion. The slab is Al66Ta18, with its lowest 48 atoms held, in a cell of 1.40 nm² by 25 Å, with a dipole correction. Its k-mesh is 2×2 shifted for structures and 3×3 for energies, which are extrapolated from a Gaussian smearing of 0.2 eV. Each energy had a search for lower electronic states. rev-vdW-DF2's also tested for a magnet, and the other methods have spin only where it found one. In a bond or a structure the slab's atoms are marked (s) and the layer's (l), and z is from the slab's highest atom under the layer alone. Atoms count as bonded within 1.22 times the sum of their covalent radii plus 0.1 Å, and hollows of different stacking aren't told apart. Wavenumbers are with the slab held still, so by the reduced mass the stretch of a bond to one of its atoms is too low, by up to about half where that atom is much the lighter. The layer is held still too, so the stretch of a heavy atom's bond to one of its light atoms can be several times too low. The layer's copies are spectators, and whatever the equation names is added to them. Every structure has that same count, which stay whole on the slab but are arranged anew, and its energy is taken against the layer alone, as its own search arranged it, which needn't be the lowest way. What is added can squeeze the spectators into the rest of a small cell, which can cost more than on a wide face at this coverage. Only a metal atom that is added, bare or in a complex, may bond to spectators, and not if one of its ligands is their like. Any other bond to one counts as another species, and so as another step. Whether such a layer would form, or last at a process's temperature, isn't tested here.", "the_layer_alone_in_rev-vdW-DF2": {"copies_by_their_bonds": {"O to 2 Al": 12}}, "known_errors": ["Against 9 binding energies of H, O and small molecules on Ru, Rh and Ir, derived from measurements, the mean absolute error was 0.33 eV (29% of the mean size) in rev-vdW-DF2, 0.49 (43%) in r²SCAN+rVV10, 0.33 (29%) in optB88-vdW and 0.29 (25%) in RPBE. In rev-vdW-DF2, all of them were too strong. RPBE's error is mostly that of NH₃ and two alkanes, which it binds too weakly or not at all. In rev-vdW-DF2, 7 differences between them of over 0.2 eV (0.61 on average) were 25% off, and 100% had the right sign. So rev-vdW-DF2 missed our pass mark (0.2 eV and 25%, with differences under 50% off and 85% right in sign). Trends between faces are barely tested. No measured case had a halogen, a precursor or a large ligand, or was on Mo or a compound.", "That check is of clean faces. Among spectators only two values were checked, water's binding among O on Ru and CO's barrier to burning among O on Rh (with 0.44 of a layer, against the measured 0.5), and the mean absolute error was 0.18 eV (20% of the mean size) in rev-vdW-DF2, 0.33 (37%) in r²SCAN+rVV10, 0.18 (21%) in optB88-vdW and 0.27 (30%) in RPBE. These are too few for a pass.", "A lower arrangement may exist. A fragment that is no step's reactant has seldom had such a start.", "Of 161 random states and tops on covered faces, a search twice as long from another seed found one lower by over 0.1 eV for 29 (18%), by 1.12 eV at most, and only a higher one for 25. It found one for 1 of the 2 that had none.", "In 14 random cases with no spin in the narrower cells, VASP's r²SCAN+rVV10 gave the saddles' heights over their two ends within 0.008 eV of this program's on average (1.0% of their mean size), and 0.04 eV at worst."], "search": "The learned potential PET-MAD relaxed 68 starts, and then 32 changes to the lowest. Some were set aside, as a spectator broke up (2 starts); one of the slab's atoms left its site (1 start). Another learned potential relaxed the lowest again. DFT relaxed 5 of the proposed structures.", "reaction": "0.5 H2(g) → H*", "its_energy_eV": {"covered": {"rev-vdW-DF2": -0.73, "r²SCAN+rVV10": -0.84, "optB88-vdW": -0.72, "RPBE": -0.54, "range": "0.30 eV, 42% of their mean size (0.12 eV without RPBE)", "signs": "agree"}, "clean": {"rev-vdW-DF2": 0.06, "r²SCAN+rVV10": 0.05, "optB88-vdW": 0.05, "RPBE": 0.14}}, "rise_from_the_clean_face_eV": {"rev-vdW-DF2": -0.79, "r²SCAN+rVV10": -0.89, "optB88-vdW": -0.77, "RPBE": -0.68, "range": "0.21 eV, 27% of their mean size (0.12 eV without RPBE)", "signs": "agree"}, "in_rev-vdW-DF2": {"bonded": "H to 1 Al and 1 Ta", "bonded_on_the_clean_face": "H to 2 Al", "bonds_to_the_slab_Å": {"H1–Ta(s)": [1.83], "H1–Al(s)": [2.02]}, "bader_charge_e": -0.61, "work_function_eV": {"the_layer_alone": 2.62, "with_it": 2.59}, "wavenumbers_cm-1": "409 590 1653", "to_the_nearest_spectators_Å": ["H1–H(l) 2.02", "H1–H(l) 2.32", "H1–O(l) 2.47"], "structure_Å": "H1 0.00 0.00 0.30; Ta(s) -0.37 -0.41 -1.45; Al(s) 0.90 1.79 -0.02; H(l) -0.38 -0.87 2.08; H(l) 1.47 -0.26 2.08; O(l) -0.44 2.24 1.24"}, "run_times": ["a search for a fragment's layers with the learned potential PET-MAD (194 atoms): 5,577 s on 16 vCPUs (Intel Xeon).", "anneals by molecular dynamics, and relaxations with a learned potential, and not DFT (144 atoms): 123 s on one shared H100.", "relaxations with a learned potential, and not DFT, 2 runs (144 to 145 atoms): 2 s each on one shared H100.", "rev-vdW-DF2 relaxation of a slab in our DFT code, 10 runs (144 to 145 atoms): 118 to 398 s each on 16 vCPUs (AMD EPYC, Intel Xeon).", "rev-vdW-DF2 single point on a slab in our DFT code, with a search for lower electronic states, 4 runs (144 to 145 atoms): 26 to 1,203 s each on 16 vCPUs (AMD EPYC, Intel Xeon).", "a search for a fragment's poses with the learned potential PET-MAD (85 atoms): 38 s on 16 vCPUs (Intel Xeon).", "a search for a fragment's poses among spectators with the learned potential PET-MAD (145 atoms): 1,100 s on 16 vCPUs (Intel Xeon).", "r²SCAN+rVV10 single point on a slab in our DFT code, with a search for lower electronic states, 2 runs (144 to 145 atoms): 165 to 254 s each on 16 vCPUs (AMD EPYC).", "optB88-vdW single point on a slab in our DFT code, with a search for lower electronic states, 2 runs (144 to 145 atoms): 99 to 324 s each on 16 vCPUs (AMD EPYC, Intel Xeon).", "RPBE single point on a slab in our DFT code, with a search for lower electronic states, 2 runs (144 to 145 atoms): 43 to 58 s each on 16 vCPUs (AMD EPYC).", "rev-vdW-DF2 force constants of an adsorbate by finite differences in our DFT code (145 atoms): 246 s on 16 vCPUs (Intel Xeon)."]}